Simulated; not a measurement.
{"formula": "YZn3P3", "space_group": "P6_3/mmc", "property": "vacancy", "of": {"defect": "Y vacancy", "charge": 0}, "method": {"name": "r²SCAN supercell, relaxed in a fixed cell", "program": "dft", "known_error": "In 25 pure metals the vacancy's energy was 0.3 eV from the measured one on average and up to 1.1 eV off, and five vacancies other than O's in compounds with a gap were 0.2 to 1.1 eV too low; no alloy or metallic compound was checked, and of magnetic compounds only two oxides, whose O vacancies were 0.3 and 0.9 eV too high."}, "notes": ["It is in a supercell of 98 atoms that repeats every 10.5 Å.", "In the compound the chemical potential of Y is at most its element's, and wherever it is lower, the vacancy costs less by as much.", "This functional tends to spread holes that may really be localised, with a distortion and a deep level, and no starting structure was made to localise a single one.", "Only the neutral defect was calculated, though in a crystal with a gap a charged one may cost less."], "caution": "Some of these results are doubtful; see the notes after them.", "values": {"formation_energy_with_its_atom_put_in_its_element_eV": 3.96, "the_same_with_no_atom_moved_eV": 5.14, "element_as": "hcp Y (space group P6_3/mmc, ferromagnetic in r²SCAN, unlike the real metal; the moments lower that metal by about 40 meV per Y atom)", "change_of_net_moment_muB": null}, "structure": {"cell": {"a": 3.972, "c": 19.798}, "sites": [["Y", "2a", 0, 0, 0], ["Zn", "2c", "1/3", "2/3", 0.25], ["Zn", "4f", "1/3", "2/3", 0.629], ["P", "2d", "1/3", "2/3", 0.75], ["P", "4f", "1/3", "2/3", 0.0848]], "relaxed_in": "r²SCAN", "starting_structure": "a calculated one from the Materials Project"}, "ground_state": {"method": "r²SCAN", "program": "dft", "energy_above_hull_meV_per_atom": 0, "magnetic_order": "none"}, "notes_on_the_results": {"notes": ["Relaxing moves the nearest atoms: 6 P by 0.05 Å outwards. The distances that shorten by 0.4 Å or more, to under 3.6 Å, are 6 P–Zn from 3.27 to 2.84 Å.", "It has no moment in this cell, where both spins share an odd number of electrons equally, though a lone vacancy would have at least one unpaired. The crystal's gap in r²SCAN is 0.44 eV, and the vacancy leaves 3.0 holes in the valence band or near it. Electrons or holes crowd the band of so small a cell, and an estimate of that, 1.05 eV, has been taken off the energy. Even so, the vacancy's energy can lie 0.5 eV from a lone one's.", "A learned potential (PET-OMat) gave DFT its first guess, and found no other low minimum by pushing the atoms around this vacancy. From the undistorted crystal, DFT reached the same energy. Three further starting structures for DFT had a new bond between two of the vacancy's anions, or one anion moved into the empty site. Those gave no clearly lower form. Also relaxed: the same site from a starting structure with an anion in the empty site, 3.25 eV higher (its largest move is P's 2.28 Å and its shortest new contact is P–P at 2.23 Å).", "The remaining notes are on the crystal's structure and ground state.", "In r²SCAN, a gap as narrow as this crystal's is often half the real one, or less."]}, "run_times": {"this_property": ["The learned potential PET-OMat, relaxations of a supercell with a vacancy (97 atoms, 1 defect position): 46 s on 16 vCPUs (Intel Xeon).", "r²SCAN relaxation in a fixed cell, 7 runs (12 k-points): from 63 s (97 atoms, 4 steps) to 7.9 min (97 atoms, spin-polarised, 6 steps) on 16 vCPUs, summing to 20 min.", "r²SCAN single point, 13 runs: from 9 s (14 atoms, 168 k-points) to 3.7 min (97 atoms, 12 k-points, spin-polarised) on 16 vCPUs, summing to 26 min.", "r²SCAN single point (14 atoms, 84 k-points): 27 s on 4 vCPUs (Intel Xeon).", "Together these used 13 vCPU-hours.", "Its runs, timed or not, include those on the perfect crystal, but not any shared ones behind its element's energy."]}}